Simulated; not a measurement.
{"title": "Selective deposition: the packing of a layer of SiMe₂(C₂H₄CF₃)(NMe₂) [(dimethylamino)dimethyl(3,3,3-trifluoropropyl)silane] on bare W(110)", "series": [{"series": "Selective deposition: a layer of SiMe₂(C₂H₄CF₃)(NMe₂) [(dimethylamino)dimethyl(3,3,3-trifluoropropyl)silane] on each surface", "what_changes": "the surface"}, {"series": "Selective deposition: a layer of each inhibitor on bare W(110)", "what_changes": "the inhibitor"}], "layer": "a layer of SiC₆H₁₃NF₃ and CH₃ from SiMe₂(C₂H₄CF₃)(NMe₂), held by Si–W and N–W bonds", "equation": "SiMe₂(C₂H₄CF₃)(NMe₂) → SiC₆H₁₃NF₃* + CH₃*", "notation": "A star marks what is bound to the surface. The bonds to the face that are named or listed are only those of each molecule's largest fragment.", "method": {"slab": "The slab was cut from the bulk crystal, with 4 atomic layers. The lowest 2 are held at the bulk's places. Its pattern was then repeated in a wider cell. For this record DFT relaxed all but the 42 held atoms of the slab's 84 (W₈₄), in a periodic cell of 12.94 by 12.94 Å at 118° (1.48 nm²) that is 27.5 Å high.", "dft": "Plane-wave PAW DFT, with a cutoff of 570 eV (around which the plane waves fade out), a 2×2 mesh of k-points shifted from Γ by 0.5 and 0.5 of a step, Gaussian smearing of 0.2 eV and a dipole correction. Each gas is one molecule in a box, at the same cutoff. Structures were converged on r²SCAN+rVV10's own forces, nearly always to 0.04 eV/Å, and to 0.1 unless a doubt says otherwise, by our optimiser, in which a learned potential only chooses the next point. Each energy is then a single point with a search for lower electronic states, magnetic ones included. The values in optB88-vdW, rev-vdW-DF2 and RPBE are such single points on r²SCAN+rVV10's structures, and not those methods' own minima or saddles. RPBE has no dispersion term, so can put a state that dispersion binds, as it does a large adsorbed molecule, far too high.", "form": "Its form is the product of a first reaction on the clean face: a reaction in which its Si–C bond parts. Our rule on r²SCAN+rVV10's rates picked it as the likeliest to last, of the forms that were calculated.", "search": "Molecules were added one at a time, from 309 starts in all, which the potential PET-MAD (PET-MAD-S 1.6, learned from r²SCAN without spin), with D3(BJ) added, relaxed and ranked. The molecules could change their sites, and evenly spaced starts were tried too. The best were also annealed from 450 K with a second learned potential. At each listed coverage DFT took a few steps from the best few of each search, and relaxed the lowest. A lower packing may exist.", "lower_forms": "In r²SCAN+rVV10, the search for a molecule's loss from this layer found the cell with 2 molecules 0.27 eV lower. DFT relaxed each such form, in which molecules or protons have moved. The energies below are the lowest forms', but the structures, their other properties and the run times are the first search's."}, "known_errors": ["This method's transition states missed our check against measurements: r²SCAN+rVV10 put 18 of 19, mostly of small molecules on silicon and metals, lower against the gas than experiments do, and was off by 0.38 eV on average (76% of their mean size, or 3.7 decades in a rate at 250 °C), and rev-vdW-DF2 by 0.30 eV (59%). A second check judged r²SCAN+rVV10's mean errors by pass marks that we fixed beforehand. Its measurements are mostly of small molecules, and its desorptions mostly of weakly bound ones, near 200 K. The 55 free-energy barriers to desorption from metals were 22% off, mostly too high, which passes, but is no better than guessing one value for all (rev-vdW-DF2 was 30% off, mostly too low, and misses). Without Au and Ag r²SCAN+rVV10's error is 32%, which would miss. The 31 on bare oxides and graphite were 18% off, which passes (rev-vdW-DF2 was 29% off, and misses). The 20 prefactors of desorption were 1.5 decades off, mostly too high, which only just passes, but is no better than guessing one value for all. The 16 free-energy barriers to a first reaction on metals were 26% off, mostly too low, which misses (rev-vdW-DF2 was 26% off, mostly too low, and misses). The 14 free-energy barriers to a layer's decomposition on metals were 51% off, mostly too high, which misses, and is no better than guessing one value for all (rev-vdW-DF2 was 50% off, and misses). The worst was four times too high, in a perfect layer that left its fragments no free site, and 3 more layers gave no value. The 10 chances that a precursor reacts at a collision were 4.2 decades off, too high in 8, which misses, and is no better than guessing one value for all (rev-vdW-DF2 was 4.0 decades off, too high in 8, and misses). About half of those references are our estimates from the dose that saturates a face, whereas the calculation is for its best site. The 12 chances that H₂ or CH₄ reacts at a collision with a metal were 1.6 decades off, too high in 12, which passes (rev-vdW-DF2 was 1.0 decades off, too high in 10, and passes). The 43 full layers' densities were 27% off, which misses. On metals the outcome was right for 42 of 43 molecules that react on heating, and 18 of 27 that leave whole, which misses. Another 5 of its slowest cases hadn't ended. No rate was checked for a precursor of Mo, Ru or Hf, on a native oxide, or for any precursor on a layer.", "Of 30 random early layers that were searched again, twice as hard and from another seed, 28 (nine on conductors) were compared in r²SCAN+rVV10, as the other two had since been given another form. The full layer's count changed in 10 (36%), by one molecule in seven and by two in three, so its density is rough. At the same coverage the mean energy of adding moved by 0.05 eV on average (4% of its mean size), either way. The first molecule's moved by over 0.1 eV in five, and by 0.69 eV (32%) at most.", "Every molecule takes one form, that of the first on the clean face, and counts only if it lies about as close to the face as that. Later reactions, such as further bonds to the face or cross-links, are left out, as are the barriers to adding each molecule. The cell holds a whole number of molecules, so the density comes in steps of 0.67 per nm². A real layer has disorder and gaps that so small a cell can't show.", "Energies are electronic ones, extrapolated to no smearing, with no zero-point, thermal or entropy terms and no spin–orbit coupling. They hold for this slab and coverage, and the slab's size wasn't varied for this case.", "These are calculated steps on ideal slabs, and no forecast of whether or where a film grows, even where the methods agree. A rule that we built on such steps called 22 of 50 published cases of selective deposition rightly (44%), where always saying “no selectivity” gets 25."], "doubts": ["Some of these results are doubtful; see the notes after them."], "coverages": {"about": "An energy of adding is the equation's, for each molecule that was added since the row before, and is negative where that is favourable. Heights are those of each molecule's top atom above the clean face's four highest heavy atoms. The hidden share and the widest opening (a circle's diameter) are of the molecules' van der Waals spheres, seen from straight above. The spacing is the mean distance to the nearest molecule's foot. Charges are Bader's, for each molecule's largest fragment. All but the energies are r²SCAN+rVV10's.", "in_order": [{"molecules": 0, "per_nm2": 0.0, "dipole_e_Å": 0.07, "work_function_eV": 4.96}, {"molecules": 1, "per_nm2": 0.7, "energy_of_adding_eV": {"r²SCAN+rVV10": -3.08, "rev-vdW-DF2": -2.64, "optB88-vdW": -2.53, "RPBE": -0.45}, "bonds_to_the_face": {"Si–W": {"for_each_molecule": 2.0, "mean_Å": 2.7}, "N–W": {"for_each_molecule": 1.0, "mean_Å": 2.27}}, "heights_Å": [5.0], "spacing_Å": 12.9, "hidden_share": 0.46, "widest_opening_Å": 6.1, "charge_e": -0.38, "dipole_e_Å": 0.82, "work_function_eV": 4.04}, {"molecules": 2, "per_nm2": 1.3, "is": "the full layer", "bonds_to_the_face": {"Si–W": {"for_each_molecule": 2.5, "mean_Å": 2.72}, "N–W": {"for_each_molecule": 1.0, "mean_Å": 2.27}}, "heights_Å": [5.7, 7.2], "spacing_Å": 6.9, "hidden_share": 0.82, "widest_opening_Å": 2.2, "charge_e": -0.4, "dipole_e_Å": 0.86, "work_function_eV": 3.99}, {"molecules": 3, "per_nm2": 2.0, "is": "one more than the full layer", "energy_of_adding": "In r²SCAN+rVV10 it's -1.00 eV between the first search's packings, and -0.73 between the lowest forms found. What lowered one of the two cells may lower the other too, so it probably lies between those.", "bonds_to_the_face": {"Si–W": {"for_each_molecule": 1.7, "mean_Å": 2.64}, "N–W": {"for_each_molecule": 1.0, "mean_Å": 2.39}, "C–W": {"for_each_molecule": 0.7, "mean_Å": 2.66}}, "heights_Å": [6.3, 6.6, 7.3], "spacing_Å": 6.2, "hidden_share": 0.97, "widest_opening_Å": 1.0, "charge_e": -0.41, "dipole_e_Å": 0.85, "work_function_eV": 4.01}]}, "full_layer": {"criterion": "By our own criterion the layer is full once further molecules would each gain over 0.7 eV less than the first, on average. That is, roughly and within bounds of our own, how much more weakly a molecule could bind and still be taken up and stay at 200 °C.", "molecules": 2, "per_nm2": 1.3, "count_by_each_method_among_the_listed_coverages": {"r²SCAN+rVV10": 2, "rev-vdW-DF2": 2, "optB88-vdW": 2, "RPBE": 2}}, "values": [{"quantity": "the energy of adding the first molecule", "eV": {"r²SCAN+rVV10": -3.08, "rev-vdW-DF2": -2.64, "optB88-vdW": -2.53, "RPBE": -0.45}, "agreement": "The slab's 3 methods with dispersion agree on the sign, and span 0.55 eV, or 18% of r²SCAN+rVV10's value. RPBE, without dispersion, has the same sign as r²SCAN+rVV10."}, {"quantity": "the mean energy of adding a molecule, up to the full layer", "eV": {"r²SCAN+rVV10": -3.01, "rev-vdW-DF2": -2.57, "optB88-vdW": -2.49, "RPBE": -0.28}, "agreement": "The slab's 3 methods with dispersion agree on the sign, and span 0.52 eV, or 17% of r²SCAN+rVV10's value. RPBE, without dispersion, has the same sign as r²SCAN+rVV10."}], "notes": ["On a 3×3 mesh of k-points, r²SCAN+rVV10 moves the first molecule's energy by -0.10 eV (3%).", "On a 3×3 mesh of k-points, r²SCAN+rVV10 moves the full layer's mean energy by -0.06 eV (2%)."], "structure": {"about": "The full layer as r²SCAN+rVV10 relaxed it, in Å, without the hydrogens on carbon. The vacuum lies along +z.", "cell_in_the_plane": [[12.94, 0.0], [-5.99, 11.47]], "molecules": ["Si 8.57 4.54 14.84; C 7.63 6.04 15.54; F 10.22 4.44 19.84; C 10.58 4.15 18.58; F 11.72 4.84 18.33; F 10.90 2.84 18.54; C 9.50 4.50 17.59; C 9.92 4.20 16.16; C 7.93 1.87 15.62; N 7.40 3.10 15.03; C 6.09 3.34 15.66; C 5.42 8.92 14.35", "Si 1.34 8.12 14.92; C 2.01 9.37 16.18; F 2.50 5.22 18.33; C 3.37 5.20 17.30; F 4.61 5.17 17.84; F 3.19 4.03 16.65; C 3.21 6.39 16.38; C 1.82 6.45 15.77; C -1.19 7.10 15.73; N -0.51 8.22 15.07; C -1.00 9.46 15.70; C 0.77 1.30 14.38"], "atoms_of_the_face_that_they_are_bonded_to": "W 2.12 6.58 12.70; W -0.60 8.20 12.79; W 4.65 7.64 12.64; W 1.94 9.27 12.66; W 7.52 3.25 12.77; W 7.32 5.99 12.69; W 4.47 10.38 12.65; W 10.05 4.36 12.66; W 7.15 8.80 12.64; W 0.02 0.04 12.66; W -0.18 2.76 12.67; W 2.50 1.12 12.68"}, "notes_on_the_results": {"doubts": ["By r²SCAN+rVV10 at 250 °C a lone molecule is about 10^5 times likelier to begin with another reaction (scission of one of its C–H bonds). So this form may be reached only by further steps, which weren't calculated."]}, "run_times": ["search for a layer's packing with the learned potential PET-MAD and D3(BJ), 4 runs (112 to 196 atoms): 307 to 1,004 s each on 32 vCPUs (AMD EPYC).", "r²SCAN+rVV10 relaxation, with the learned potential PET-MAD choosing the steps, 3 runs (84 to 112 atoms): 152 to 1,233 s each on 16 vCPUs (Intel Xeon).", "r²SCAN+rVV10 single point, with a search for lower electronic states, 6 runs (84 to 168 atoms): 1,084 to 2,304 s each on 16 vCPUs (AMD EPYC, Intel Xeon).", "anneals by molecular dynamics, and relaxations with a learned potential, and not DFT, 3 runs (112 to 168 atoms): 136 to 172 s each on one shared H100.", "r²SCAN+rVV10 start of a relaxation, with the learned potential PET-MAD choosing the steps, 15 runs (112 to 168 atoms): 216 to 986 s each on 16 vCPUs (AMD EPYC, Intel Xeon).", "r²SCAN+rVV10 relaxation of a molecule in the DFT code, with the learned potential PET-MAD choosing the steps (28 atoms): 81 s on 16 vCPUs (Intel Xeon).", "r²SCAN+rVV10 single point of a molecule in the DFT code, with a search for lower electronic states (28 atoms): 42 s on 16 vCPUs (AMD EPYC).", "search for a layer's weakest molecule with the learned potential PET-MAD and D3(BJ) (140 atoms): 62 s on 16 vCPUs (AMD EPYC).", "rev-vdW-DF2 single point, with a search for lower electronic states, 4 runs (84 to 168 atoms): 574 to 1,640 s each on 16 vCPUs (AMD EPYC, Intel Xeon).", "optB88-vdW single point, with a search for lower electronic states, 4 runs (84 to 168 atoms): 622 to 1,528 s each on 16 vCPUs (AMD EPYC, Intel Xeon).", "RPBE single point, with a search for lower electronic states, 4 runs (84 to 168 atoms): 405 to 2,157 s each on 16 vCPUs (AMD EPYC, Intel Xeon).", "rev-vdW-DF2 single point of a molecule in the DFT code, with a search for lower electronic states (28 atoms): 109 s on 16 vCPUs (Intel Xeon).", "optB88-vdW single point of a molecule in the DFT code, with a search for lower electronic states (28 atoms): 103 s on 16 vCPUs (Intel Xeon).", "RPBE single point of a molecule in the DFT code, with a search for lower electronic states (28 atoms): 51 s on 16 vCPUs (Intel Xeon).", "r²SCAN+rVV10 single point, with a search for lower electronic states, 3 runs (84 to 140 atoms): 1,062 to 2,288 s each on 32 vCPUs (Intel Xeon)."]}